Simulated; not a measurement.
{"formula": "Mg3Bi2", "space_group": "P-3m1", "property": "point defect", "of": {"defect": "Bi vacancy"}, "method": {"name": "HSE06 supercell at one k-point, with the atoms held where r²SCAN+rVV10 left them after a search in PBEsol, and corrected for its size", "program": "VASP 6.6.1, with our DFT code for the band gap and the permittivities, and pydefect 0.10.1 for the correction", "known_error": "Seven anion vacancies' levels were 0.5 eV from measured ones on average."}, "notes": ["Charges from +3 to +1 were calculated, in a supercell of 50 atoms whose images lie 10.9 Å apart. There, at one mean-value k-point, away from Γ, VASP relaxed five defect structures with PBEsol, and then, with r²SCAN+rVV10, the best at each charge that the defect held. A relaxation stops, often at its first step in the second functional, once it is predicted to gain under 4 meV more in the first or 8 meV in the second, and that gain is counted. One that runs out of steps may have up to 50 meV left. The size correction (after Kumagai and Oba) uses a static permittivity of 27 to 31 by axis, from our DFT code's perturbation theory with r²SCAN. That functional gives this crystal a direct gap of only 0.47 eV, so the permittivity is a rough one, from a coarse k-mesh that avoids the points of high symmetry.", "A shallow level's depth isn't the hybrid's own, since the model takes its mass and permittivity from the study in r²SCAN.", "The remaining notes are on the crystal's structure and ground state.", "Without spin–orbit coupling, the gap in r²SCAN+rVV10 of a compound of Pb, Bi or Po can be far wider than the real one, as it is in PbTe and Bi₂Te₃.", "With spin–orbit coupling a gap in r²SCAN+rVV10 is usually too narrow, so it needn't be nearer the real one than the gap without."], "caution": "Some of these results are doubtful; see the notes after them.", "structure": {"cell": {"a": 4.647, "c": 7.373}, "sites": [["Mg", "1a", 0, 0, 0], ["Mg", "2d", "1/3", "2/3", 0.3711], ["Bi", "2d", "1/3", "2/3", 0.7773]], "relaxed_in": "r²SCAN+rVV10", "starting_structure": "a calculated one from the Materials Project"}, "values": {"host_band_gap_eV": 0.24, "stable_charges": [1, 0], "further_charges_may_be_stable": true, "transition_levels": [{"charges": "+1/0", "above_valence_band_eV": 0.24, "below_conduction_band_eV": 0.0, "kind": "shallow donor"}]}, "ground_state": {"method": "r²SCAN+rVV10", "program": "our DFT code", "energy_above_hull_meV_per_atom": 0, "magnetic_order": "none"}, "notes_on_the_results": {"notes": ["VASP then ran HSE06 on one of the defect's structures and on the perfect cell, with the atoms held. Those are the states that were stable in r²SCAN or might become so, and the hybrid hasn't tested any other charge. The valence-band top is the perfect cell's highest level, moved by r²SCAN's step from its k-point to the true top, and the gap of 0.2 eV is HSE06's by our DFT code. Spin–orbit coupling is left out, and may narrow that gap by up to about 1 eV.", "As the Fermi level rises through the gap, the defect's charge goes from +1 to 0. (+1/0) is shallow: no supercell had that charge, and a hydrogen-like model with a calculated band mass of 0.18 free-electron masses binds it by under 0.01 eV. No negative state was found to be stable in the gap.", "Counting from the valence-band top, the study from r²SCAN+rVV10's energies, in the same gap, has (+1/0) shallow, under 0.01 eV from the conduction-band bottom by a hydrogen-like model.", "At a charge of +1, its 7 nearest Mg (at first 2.90 to 3.15 Å away) move by up to 0.4 Å outwards and 0.5 Å inwards.", "No run was made at a charge of 0, so a deeper state there isn't ruled out. No run was made at a negative charge, since the search stops where PBEsol shows no level of the defect's own for more electrons, so such a state isn't ruled out.", "The remaining notes are on the crystal's structure and ground state.", "Spin–orbit coupling takes the ground state's density of states at the Fermi level from 0.00 to 0.03 per eV per atom."]}, "run_times": {"this_property": ["Our DFT code, r²SCAN single point, 2 runs (5 atoms): 4 s (75 k-points) and 11 s (320 k-points) on 4 vCPUs (Intel Xeon).", "Our DFT code, r²SCAN single point with band energies, 4 runs (5 atoms, 240 k-points): from 4 s (bands at 4 k-points) to 10 s (bands at 118 k-points) on 4 vCPUs, summing to 24 s.", "Our DFT code, HSE06 single point with band energies, 4 runs (5 atoms, 144 k-points): from 16 s (bands at 2 k-points) to 49 s (bands at 4 k-points) on 16 vCPUs, summing to 2.3 min.", "Our DFT code, r²SCAN single point with band energies (5 atoms, 196 k-points, bands at 4 k-points): 6 s on 4 vCPUs (Intel Xeon).", "Our DFT code, r²SCAN DFPT permittivity and Born charges with their ground state (5 atoms, 75 k-points): 2.3 min on 4 vCPUs (Intel Xeon).", "Our DFT code, r²SCAN DFPT Γ-point phonons with their ground state (5 atoms, 75 k-points): 4.1 min on 4 vCPUs (Intel Xeon).", "pydefect, finite-size charge corrections, 7 runs: 2 to 3 s each on 4 vCPUs (AMD EPYC), summing to 16 s.", "Its runs, timed or not, include those on the perfect crystal, and the semilocal search for the defect's structures."]}}